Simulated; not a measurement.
{"formula": "BaIrAs2", "space_group": "Cmcm", "property": "Mössbauer parameters", "of": {"nucleus": "193Ir"}, "method": {"name": "r²SCAN", "program": "dft", "known_error": "These runs use's own PAW data, which differ from the ground state's."}, "notes": ["Spin–orbit coupling is left out, which can move the gradients at and beside Ir. In our tests it moved some heavy elements' by next to nothing, and Bi's in Bi₂Se₃ by over half."], "structure": {"cell": {"a": 4.655, "b": 17.288, "c": 4.567}, "sites": [["Ba", "4c", 0, 0.1032, 0.25], ["Ir", "4c", 0, 0.309, 0.25], ["As", "4c", 0, 0.4506, 0.25], ["As", "4c", 0, 0.751, 0.25]], "relaxed_in": "r²SCAN", "starting_structure": "a calculated one from the Open Quantum Materials Database"}, "values": {"sites": {"Ir": {"isomer_shift_mm_per_s": 0.01, "quadrupole_splitting_mm_per_s": 1.07, "Vzz_1e21_V_per_m2": 6.63, "asymmetry": 0.54, "Vzz_axis": "along a"}}}, "ground_state": {"method": "r²SCAN", "program": "dft", "energy_above_hull_meV_per_atom": 46, "magnetic_order": "none"}, "notes_on_the_results": {"notes": ["The parameters are for atoms at rest. Velocities are for the γ ray of 73 keV. The splitting has the sign of eQVzz, for the ground level's tabulated quadrupole moment Q of +751 mb (Stone, IAEA, INDC(NDS)-0833, 2021).", "By Löwdin's projections in the DFT code, Ir's d orbitals hold 8.05 electrons, and dxy + dx²−y² − (dxz + dyz)/2 − dz² is +0.08, with z along the axis of Vzz. These counts move charge from anions to cations, so they compare only between sites with like neighbours, and to about 0.03 electron. A positive imbalance makes Vzz more positive, but uneven p orbitals, which aren't counted, often outweigh it.", "The isomer shift is against Ir metal, from the density at the nucleus by a straight line that is fitted to the measured shifts of 7 sites. So few sites make the known error itself unsure, and five of them are complex ions, which we calculated in salts of our own choice."]}, "run_times": {"this_property": ["r²SCAN single point with electric field gradients (8 atoms, 2,160 k-points): 3.7 min on 4 vCPUs (Intel Xeon).", "r²SCAN single point with electric field gradients on a coarser k-mesh as a check (8 atoms, 1,050 k-points): 2.0 min on 4 vCPUs (Intel Xeon).", "r²SCAN single point (8 atoms, 512 k-points): 33 s on 4 vCPUs (AMD EPYC).", "Together these used 25 vCPU-minutes."]}}